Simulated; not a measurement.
{"formula": "ZrF4", "space_group": "P2_1/c", "property": "elastic stiffness", "method": {"name": "r²SCAN, from the stresses under strains of about 1% with the atoms relaxed, at 0 K", "program": "dft", "known_error": "In our tests of r²SCAN on semiconductors and insulators without moments, the bulk modulus was typically 6% from the measured one (167 crystals), and the shear modulus 4%, mostly too high (57)."}, "notes": ["The constants are the independent ones, in Voigt's notation, with x along a and y in the plane of a and b.", "The first three moduli are a polycrystal's, as Hill's means of Reuss's and Voigt's bounds, and they give the sound speeds and the Debye temperature. The hydrostatic bulk modulus is a single crystal's, in the limit of zero pressure. The minimum conductivity is Cahill's estimate of what vibrations alone would carry in the same solid fully disordered, at high temperature, and isn't the crystal's.", "An elastically stable crystal can still have unstable vibrations.", "The remaining notes are on the crystal's structure and ground state.", "The measured crystal that matches it was made under high pressure, and may be only metastable at normal pressure.", "The gap of a halide in r²SCAN is typically 25 to 35% too narrow, by our tests."], "caution": "Some of these results are doubtful; see the notes after them.", "values": {"bulk_modulus_GPa": 102, "shear_modulus_GPa": 42.4, "young_modulus_GPa": 112, "poisson_ratio": 0.32, "elastically_stable": true, "elastic_constants_GPa": {"C11": 149, "C12": 98.5, "C13": 69.4, "C22": 142, "C23": 76.5, "C33": 193, "C44": 42.2, "C55": 32.2, "C66": 96.8, "C15": -11.6, "C25": -4.6, "C35": -38.8, "C46": 7.5}, "density_g_per_cm3": 4.62, "hydrostatic_bulk_modulus_GPa": 96.6, "bulk_modulus_bounds_GPa": [96.6, 108], "shear_modulus_bounds_GPa": [34.6, 50.2], "universal_anisotropy_index": 2.4, "bulk_over_shear_modulus": 2.41, "young_moduli_along_x_y_z_GPa": [78.1, 67.5, 110], "linear_compressibilities_along_x_y_z_per_TPa": [3.64, 2.42, 4.29], "longitudinal_sound_speed_km_per_s": 5.86, "transverse_sound_speed_km_per_s": 3.03, "mean_sound_speed_km_per_s": 3.39, "debye_temperature_K": 441, "minimum_lattice_thermal_conductivity_W_per_m_K": 1.3}, "measured": ["Measured on ZrF4 (C2/c): density 4.5 g/cm³."], "structure": {"cell": {"a": 5.589, "b": 5.602, "c": 7.98, "beta": 105.91}, "sites": [["Zr", "4e", 0.2117, 0.1666, 0.1698], ["F", "4e", 0.0053, 0.0399, 0.7086], ["F", "4e", 0.1414, 0.6578, 0.5213], ["F", "4e", 0.3131, 0.2405, 0.4522], ["F", "4e", 0.4827, 0.0423, 0.7348]], "relaxed_in": "r²SCAN", "starting_structure": "a measured one from the Crystallography Open Database"}, "ground_state": {"method": "r²SCAN", "program": "dft", "energy_above_hull_meV_per_atom": 0, "magnetic_order": "none"}, "notes_on_the_results": {"notes": ["The crystal is so anisotropic that its polycrystal's shear modulus, and what follows from that, is only a rough guide."]}, "run_times": {"this_property": ["r²SCAN relaxation in a fixed cell for the elastic constants, 9 runs (20 atoms, 90 k-points): from 7 s (1 step) to 35 s (5 steps) on 16 vCPUs (AMD EPYC), summing to 2.5 min."]}}